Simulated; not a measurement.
{"material": "Ni(001) on LiYF₄(112) (scheelite structure)", "family": "metal films on oxides and halides", "design": {"metal": "Ni(001)", "substrate": "LiYF4(112)"}, "interface": "Ni(001) on LiYF₄(112) (scheelite structure)", "metal_structure": "fcc", "model": "A clean film on a clean face, at 0 K. It is strained to a common cell with at least six of its atoms to a layer, and never to a smaller one or a multiple of that, even where the two lattices match, so it usually meets the face at many different sites. The work of adhesion is the work to part them, or twice the metal's surface energy if that is less. The contact angle follows from it by the Young–Dupré equation.", "method": "r²SCAN+rVV10 with PAW at 450 eV, in the DFT code. The learned potential PET-MAD searched for the face's reconstruction and the film's placing, and DFT relaxed the lowest that it found, with the ceramic's lower half held and the film's outer layers rigid. There is no dipole correction. Each material's crystal and surface energy, and an insulator's band edges, were calculated once beforehand, and aren't among this design's timed runs.", "check_against_measurements": {"summary": "The work of adhesion was compared with published wetting, mostly read at second hand (Harding 1970, Ogino 1973, Li 1992, Gladkikh 2015, and others). Nearly all is of liquid drops, whose works were divided by 0.78, the median ratio of the liquids' measured tensions to the calculated surface energies. On 46 pairs, changes were 0.73 J/m² off, against 0.84 for predicting none, but changes of substrate alone were no better than predicting none, and Fe, Co and Ni on silica came out about 1 J/m² too low. So the least change is supported only for a change of metal. A single contact angle, fitted to all pairs, does better, at 0.60. Pairs that reacted in the laboratory were left out, though some are allowed here, such as Ti on MgO. The angle was not scored, and the height and the barrier are unchecked. Three pairs that were found later, on Y₂O₃ and BaTiO₃, were missed by 0.4 to 0.6 J/m², and leave those figures nearly as they are. Only 16 of the listed crystals were compared, so the rest are unchecked, as are films of Sb, Bi and compounds.", "properties": {"work of adhesion": {"bar": "missed, with an error in a change of 0.73 J/m² where at most 0.45 was allowed, and 73% of signs right where 80% were needed", "least_change_taken_as_resolved": "0.8 J/m²"}}, "failed": {"a work of adhesion's change between two substrates": "an error in a change of 0.68 J/m², against a bar of 0.45 and 0.60 for predicting no change"}}, "warnings": ["The pair was screened for reactions by a potential with no spin, which can miss this metal's."], "work_of_adhesion_J_per_m2": 0.7, "work_to_part_J_per_m2": 0.7, "work_to_part_before_sides_relax_J_per_m2": 0.97, "work_to_part_by_PET_MAD_J_per_m2": 0.49, "given_back_as_sides_relax_J_per_m2": {"film": 0.09, "ceramic": 0.17}, "contact_angle_degrees": 139, "metal_surface_energy_J_per_m2": 2.91, "ceramic_surface_energy_mean_of_both_faces_J_per_m2": 0.75, "first_layer_above_highest_ceramic_atom_angstrom": 1.96, "first_layer_to_nearest_ceramic_atom": {"Ni–F": {"least_angstrom": 2.01, "mean_angstrom": 2.71, "film_atoms": 8, "film_atoms_near_the_least": 3, "near_means_within_angstrom": 0.35}, "Ni–Li": {"least_angstrom": 3.09, "mean_angstrom": 3.64, "film_atoms": 8, "film_atoms_near_the_least": 3, "near_means_within_angstrom": 0.35}, "Ni–Y": {"least_angstrom": 3.09, "mean_angstrom": 3.63, "film_atoms": 8, "film_atoms_near_the_least": 2, "near_means_within_angstrom": 0.35}}, "in_the_top_angstrom_of_a_cell_of_the_bare_face": "4 F", "area_angstrom2": 46.9, "film_principal_strains": [0.0474, -0.0679], "angle_as_laid_between_film_shortest_in_plane_bond_and_face_shortest_repeat_degrees": 48.3, "k_mesh": [4, 4, 1], "electron_barrier_with_HSE06_edges_eV": 4.04, "ceramic_HSE06_gap_on_its_mesh_eV": 10.41, "barrier_range_over_the_middle_atoms_eV": 0.56, "barrier_definition": "The bulk's HSE06 conduction edge, lined up on the electrostatic potential at the slab's middle atoms, less the slab's r²SCAN+rVV10 Fermi level. The range is the span of those atoms' line-ups. That span is between single sites of a thin, relaxed slab, and isn't the mean's error. In 173 test designs the innermost atoms alone moved the mean by at most about 0.25 eV.", "bulk_HSE06_and_r2SCAN_edges_seconds_on_16_CPUs": 134, "crystals": ["LiYF₄ is indexed in I41/a, with a = 5.135 Å, c = 10.692 Å, as DFT relaxed it. It started from the Crystallography Open Database's entry 2001129, which PET-MAD relaxed first."], "structure_relaxed_by_PET_MAD": {"cell_angstrom": [[0.0, 6.462, 0.0], [-7.261, 0.0, 0.0], [0.0, 0.0, 26.461]], "elements": ["F", "F", "F", "F", "Li", "Li", "Y", "Y", "F", "F", "F", "F", "F", "F", "F", "F", "Li", "Li", "Y", "Y", "F", "F", "F", "F", "F", "F", "F", "F", "Li", "Li", "Y", "Y", "F", "F", "F", "F", "Ni", "Ni", "Ni", "Ni", "Ni", "Ni", "Ni", "Ni", "Ni", "Ni", "Ni", "Ni", "Ni", "Ni", "Ni", "Ni", "Ni", "Ni", "Ni", "Ni", "Ni", "Ni", "Ni", "Ni", "Ni", "Ni", "Ni", "Ni", "Ni", "Ni", "Ni", "Ni"], "positions_angstrom": [[-1.198, 0.809, 5.5], [-5.635, 1.029, 5.938], [-3.721, 5.167, 5.834], [-7.106, 4.51, 6.214], [-5.363, 5.692, 6.499], [-3.734, 2.269, 6.659], [-1.832, 5.529, 6.69], [-7.234, 2.245, 6.705], [-2.033, 3.228, 6.669], [-5.236, 2.961, 7.533], [-3.098, 0.779, 7.56], [-0.351, 0.409, 7.892], [-5.026, 5.452, 8.483], [-2.23, 5.169, 8.842], [-0.229, 3.07, 8.804], [-3.422, 2.619, 9.544], [-1.815, 3.574, 9.684], [0.0, 0.343, 9.683], [-5.446, 3.574, 9.684], [-3.631, 0.343, 9.683], [-5.657, 1.301, 9.869], [-1.608, 0.79, 10.611], [-6.86, 5.178, 10.544], [-4.056, 4.948, 10.893], [-1.42, 3.372, 11.546], [-5.87, 3.154, 11.844], [-3.858, 1.01, 11.923], [-7.034, 0.573, 12.647], [-5.453, 1.56, 12.678], [-3.622, 4.7, 12.725], [-1.855, 1.511, 12.761], [-7.226, 4.787, 12.68], [-2.004, 5.699, 12.918], [-5.24, 5.108, 13.588], [-3.258, 3.054, 13.571], [-0.359, 2.906, 13.789], [-5.346, 7.995, 15.79], [-3.475, 6.514, 15.748], [-8.899, 7.949, 15.815], [-7.13, 6.392, 15.767], [-5.252, 11.33, 15.584], [-3.451, 9.534, 15.577], [-8.966, 11.349, 15.748], [-7.144, 9.687, 15.694], [-5.313, 9.702, 17.394], [-3.516, 8.078, 17.47], [-8.952, 9.666, 17.44], [-7.11, 8.053, 17.475], [-5.303, 6.377, 17.463], [-3.504, 4.77, 17.4], [-8.952, 6.402, 17.514], [-7.128, 4.783, 17.458], [-5.315, 8.035, 19.228], [-3.5, 6.419, 19.228], [-8.946, 8.035, 19.228], [-7.13, 6.419, 19.228], [-5.315, 11.266, 19.228], [-3.5, 9.651, 19.228], [-8.946, 11.266, 19.228], [-7.13, 9.651, 19.228], [-5.315, 9.651, 20.961], [-3.5, 8.035, 20.961], [-8.946, 9.651, 20.961], [-7.13, 8.035, 20.961], [-5.315, 6.42, 20.961], [-3.5, 4.804, 20.961], [-8.946, 6.42, 20.961], [-7.13, 4.804, 20.961]]}, "structure_relaxed_by_DFT": {"cell_angstrom": [[0.0, 6.462, 0.0], [-7.261, 0.0, 0.0], [0.0, 0.0, 26.461]], "elements": ["F", "F", "F", "F", "Li", "Li", "Y", "Y", "F", "F", "F", "F", "F", "F", "F", "F", "Li", "Li", "Y", "Y", "F", "F", "F", "F", "F", "F", "F", "F", "Li", "Li", "Y", "Y", "F", "F", "F", "F", "Ni", "Ni", "Ni", "Ni", "Ni", "Ni", "Ni", "Ni", "Ni", "Ni", "Ni", "Ni", "Ni", "Ni", "Ni", "Ni", "Ni", "Ni", "Ni", "Ni", "Ni", "Ni", "Ni", "Ni", "Ni", "Ni", "Ni", "Ni", "Ni", "Ni", "Ni", "Ni"], "positions_angstrom": [[-1.198, 0.809, 5.5], [-5.635, 1.029, 5.938], [-3.721, 5.167, 5.834], [-7.106, 4.51, 6.214], [-5.363, 5.692, 6.499], [-3.734, 2.269, 6.659], [-1.832, 5.529, 6.69], [-7.234, 2.245, 6.705], [-2.033, 3.228, 6.669], [-5.236, 2.961, 7.533], [-3.098, 0.779, 7.56], [-0.351, 0.409, 7.892], [-5.026, 5.452, 8.483], [-2.23, 5.169, 8.842], [-0.229, 3.07, 8.804], [-3.422, 2.619, 9.544], [-1.815, 3.574, 9.684], [0.0, 0.343, 9.683], [-5.446, 3.574, 9.684], [-3.631, 0.343, 9.683], [-5.654, 1.304, 9.817], [-1.616, 0.809, 10.562], [-6.856, 5.18, 10.508], [-4.059, 4.952, 10.874], [-1.394, 3.369, 11.502], [-5.869, 3.149, 11.819], [-3.867, 1.022, 11.892], [-7.034, 0.587, 12.562], [-5.452, 1.582, 12.718], [-3.618, 4.73, 12.7], [-1.851, 1.523, 12.732], [-7.225, 4.8, 12.651], [-1.999, 5.708, 12.82], [-5.237, 5.125, 13.529], [-3.237, 3.095, 13.504], [-0.359, 2.922, 13.747], [-5.341, 8.028, 15.802], [-3.506, 6.508, 15.759], [-8.914, 7.934, 15.819], [-7.117, 6.405, 15.773], [-5.292, 11.291, 15.557], [-3.445, 9.524, 15.535], [-8.96, 11.367, 15.762], [-7.142, 9.666, 15.681], [-5.328, 9.698, 17.417], [-3.524, 8.079, 17.475], [-8.961, 9.66, 17.422], [-7.122, 8.048, 17.469], [-5.313, 6.379, 17.448], [-3.514, 4.77, 17.378], [-8.963, 6.402, 17.524], [-7.139, 4.788, 17.46], [-5.324, 8.035, 19.251], [-3.509, 6.42, 19.251], [-8.955, 8.035, 19.251], [-7.14, 6.42, 19.251], [-5.324, 11.266, 19.251], [-3.509, 9.651, 19.251], [-8.955, 11.266, 19.251], [-7.14, 9.651, 19.251], [-5.324, 9.651, 20.985], [-3.509, 8.035, 20.985], [-8.955, 9.651, 20.985], [-7.14, 8.035, 20.985], [-5.324, 6.42, 20.985], [-3.509, 4.804, 20.985], [-8.955, 6.42, 20.985], [-7.14, 4.804, 20.985]]}, "run_times": ["search of a film's placings with PET-MAD (68 atoms): 63 s on 16 vCPUs (AMD EPYC).", "r²SCAN+rVV10 relaxation of a slab, 5 runs (32 to 68 atoms): 39 to 356 s each on 16 vCPUs (AMD EPYC).", "r²SCAN+rVV10 levels of a slab (68 atoms): 171 s on 16 vCPUs (AMD EPYC)."]}